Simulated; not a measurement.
{"formula": "MgCdS2", "space_group": "P-4m2", "property": "refractive index and optical absorption", "method": {"name": "r²SCAN by independent particles, moved to HSE06's gap, without excitons, local fields, phonons or spin–orbit coupling", "program": "dft", "known_error": "In our tests on 54 crystals with direct gaps over 1.2 eV, it missed the refractive index measured below the gap by 3% on average, while Abbe numbers were about a quarter too high, and absorption near the edge was often only half the measured."}, "notes": ["The onsets share the error of HSE06's gap. In our tests on 150 semiconductors to which it gave 1 to 4 eV, HSE06 missed the measured gap by 0.3 eV on average, and was up to about 1 eV too narrow in ionic ones.", "The remaining notes are on the crystal's structure and ground state.", "The gap in r²SCAN is typically 20 to 30% too narrow, by our tests."], "caution": "The crystal's structure or ground state is in some doubt; see the notes after the results.", "values": {"refractive_index_at_long_wavelengths": 2.12, "electronic_permittivity": 4.49, "refractive_index_at_589_nm": 2.21, "birefringence_at_long_wavelengths": 0.007, "birefringence_at_589_nm": 0.005, "abbe_number": 16, "onset_of_direct_absorption_at_1_per_μm_eV": 3.18, "onset_above_band_gap_eV": 0.03, "onset_of_direct_absorption_at_10_per_μm_eV": 4.21, "direct_absorption_at_589_nm_per_μm": 0, "efficiency_of_an_ideal_solar_cell_0.5_μm_thick_by_direct_absorption_percent": 2.8}, "structure": {"cell": {"a": 4.086, "c": 5.744}, "sites": [["Mg", "1a", 0, 0, 0], ["Cd", "1c", 0.5, 0.5, 0.5], ["S", "2g", 0, 0.5, 0.2366]], "relaxed_in": "r²SCAN", "starting_structure": "a calculated one from the Alexandria database"}, "ground_state": {"method": "r²SCAN", "program": "dft", "energy_above_hull_meV_per_atom": 17, "magnetic_order": "none"}, "notes_on_the_results": {"notes": ["Every transition is moved up by 0.52 eV, which makes the least direct gap 3.15 eV, as in HSE06. That is also its band gap.", "The transition across r²SCAN's least direct gap, at Γ, is allowed: its Kane energy 2|p|²/m is 6.2 eV, as a mean over polarisations (9.2 across c and 0.00 along c). That is summed over the 2 transitions within about 0.03 eV of the lowest. Another strong transition lies only 0.14 eV higher, and isn't counted.", "Some polarisation reaches 1 per μm at 3.17 eV, and at 3.30 eV all of them do, a spread of 0.14 eV. By axis, it is first reached at 3.17 eV across c and 3.30 eV along c.", "Up to 10 eV, the mean ε₂, smoothed, has peaks of 4.8 at 5.3 eV, 6.9 at 6.4 eV, 7.3 at 7.1 eV and 8.3 at 8.8 eV.", "Sunlight (AM1.5G) offers 1.2 mA/cm² above the band gap of 3.15 eV, of which a film 500 nm thick on a mirror, with no reflection at its front, absorbs 1.1. With only the radiative loss of a perfect absorber with that gap, a film's efficiency would be 2.8%.", "The remaining notes are on the crystal's structure and ground state.", "Learned potentials relaxed some other structures of this formula and put them higher, and DFT didn't calculate them, so one may still be lower."]}, "run_times": {"this_property": ["HSE06 single point with band energies (4 atoms, 108 k-points, bands at 1 k-point): 36 s on 16 vCPUs (Intel Xeon).", "r²SCAN single point with independent-particle optics, 2 runs (4 atoms, 245 k-points): 8 s (1 k-point for the optics, 9 empty bands) and 31 s (19 empty bands) on 4 vCPUs (Intel Xeon).", "Together these used 12 vCPU-minutes."]}}